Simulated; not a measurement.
{"formula": "Cu7PSe6", "space_group": "P2_13", "property": "band gap", "method": {"name": "HSE06, without phonons or spin–orbit coupling, but for the values that name the coupling", "program": "dft", "known_error": "In our tests on 80 compounds of Cu or Ag, HSE06 missed the measured gap by 0.35 eV on average, and was usually too narrow."}, "values": {"band_gap_eV": 0.94, "gap_type": "direct", "valence_top_at": "Γ", "conduction_bottom_at": "Γ", "least_direct_gap_eV": 0.94, "band_gap_with_spin_orbit_eV": 0.91}, "structure": {"cell": {"a": 10.069}, "sites": [["Cu", "4a", 0.1, 0.1, 0.1], ["Cu", "12b", 0.0237, 0.3532, 0.3214], ["Cu", "12b", 0.03, 0.774, 0.7493], ["P", "4a", 0.4932, 0.4932, 0.4932], ["Se", "4a", 0.2326, 0.2326, 0.2326], ["Se", "4a", 0.6215, 0.6215, 0.6215], ["Se", "4a", 0.9708, 0.9708, 0.9708], ["Se", "12b", 0.1191, 0.1223, 0.6444]], "relaxed_in": "r²SCAN", "starting_structure": "a calculated one from the Open Quantum Materials Database"}, "ground_state": {"method": "r²SCAN", "program": "dft", "energy_above_hull_meV_per_atom": 79, "band_gap_eV": 0.34, "magnetic_order": "none"}, "notes_on_the_results": {"notes": ["The gap with spin–orbit coupling is HSE06's, less the 0.03 eV that the coupling takes from the gap in r²SCAN on this structure.", "The remaining notes are on the crystal's structure and ground state.", "Another structure of this formula, a measured one (COD 2102192) in space group Pna2_1, lies 13 meV per atom below the crystal."]}, "run_times": {"this_property": ["HSE06 single point, 2 runs (56 atoms, 4 k-points): 47 to 48 s each on 32 vCPUs (Intel Xeon).", "r²SCAN+SOC single point with band energies (56 atoms, 3×3×3 k-mesh, with a search for the band edges over many further k-points): 22 min on 16 vCPUs (Intel Xeon).", "Together these used 6.7 vCPU-hours.", "Of these, the runs added for a study of the band edges with spin–orbit coupling (methods run: r²SCAN+SOC) used 5.8 vCPU-hours.", "A calculation may also rest on runs that weren't added for it."]}}